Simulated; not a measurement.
{"formula": "InAlSb2", "space_group": "P-4m2", "property": "barrier to an ion's migration", "of": {"ion": "Al", "charge": 3, "mechanism": "vacancy", "path": "the easiest that leads in all three directions"}, "method": {"name": "r²SCAN+rVV10 in a supercell, on paths from nudged elastic bands in the learned potential PET-MAD", "program": "The DFT code, with UPET 0.3.1 and ASE 3.30 for the paths", "known_error": ""}, "notes": ["The barrier is the least energy, above the lowest form of one isolated vacancy, at which the hops that were found join into one network in three directions. The energy to make the vacancy, its binding to other defects, and zero-point motion are left out.", "The supercell has 64 atoms and repeats every 12.7 Å, with the crystal's lattice held. The vacancy is made by removing Al³⁺, against a uniform background charge, so no polaron goes with it. A real vacancy may take a lower charge than that.", "The potential's own figures and the size corrections come from structures that the learned potential PET-MAD relaxed and DFT didn't. The potential was trained on r²SCAN, and has no notion of charge.", "Each energy has its own size correction, for the strain between the defect and its periodic copies, which the potential finds in a cell of 256 atoms. By a sum over point charges, the charge's interaction with its copies makes the barrier too high by about 4.5 eV divided by the static permittivity, which wasn't calculated.", "The search follows a limited number of forms and hops, and can miss a lower path.", "Fixed settings of the search for hops, unless a run says otherwise: BFGS relaxes the defect's forms to 0.015 eV/Å or for 150 steps, whichever comes first. Each hop is first relaxed halfway along, in up to 5 of the roomiest ways past the atoms in between. Only hops that may bear on a barrier, and a few more, get a band, by one of those ways. Another way gets one only if its middle lies below that band's top, so a lower way can be missed. A band starts with 5 to 9 images between its ends, and has springs of 1 eV/Å² and the improved tangent. FIRE moves it to 0.3 eV/Å or for 25 steps, and then, with its top image climbing and looser limits for the others, to 0.04 eV/Å or for 80 steps. A band that passes a resting place is split there. A top image that hasn't settled is then moved on its own, by BFGS. A hop is given up if its ends relax to other places, if over 0.12 eV/Å is left on its top image, or if an atom jumps over 2.2 Å between images. In a larger cell BFGS relaxes each form and saddle to 0.01 eV/Å or for 110 steps, with a saddle kept from moving along its unstable mode, or along its band if none is found. It counts as lost there if its fastest atom's distance to one of its 4 nearest neighbours changes by over 0.3 Å. Any band still running 120 minutes into the search is stopped, and so is any relaxation at 180 minutes.", "Fixed settings of the denser bands in PET-MAD: up to 12 hops that still have no saddle, and may decide the easiest path or the barrier that was asked for, get such bands from two starts, and keep the lower. Those have 7 to 35 images between their ends, whatever number the run has set, and springs of 5 eV/Å². FIRE moves them whole for up to 250 steps, and only then do their top images climb, by BFGS. They are given up 220 minutes into the search, and in this potential the search's other two limits on time are 180 minutes longer than usual.", "Fixed settings of DFT's correction of a hop: it takes up to 10 quasi-Newton steps, which start from the potential's force constants and move no atom over 0.2 Å. They end once the next is predicted to change the energy by under 0.02 eV, or 0.06 after the last that is allowed, and that change is added. A saddle whose first forces reach 0.15 eV/Å (rms) is also tested by a step off it, if any step is left.", "The values leave out spin–orbit coupling.", "The remaining notes are on the crystal's structure and ground state.", "Without spin–orbit coupling, a narrow gap in r²SCAN+rVV10 of a compound of Sb, Te, Hg or Tl can be too wide as well as too narrow.", "With spin–orbit coupling a gap in r²SCAN+rVV10 is usually too narrow, so it needn't be nearer the real one than the gap without."], "caution": "Some of these results are doubtful; see the notes after them.", "structure": {"cell": {"a": 4.476, "c": 6.34}, "sites": [["In", "1a", 0, 0, 0], ["Al", "1c", 0.5, 0.5, 0.5], ["Sb", "2g", 0, 0.5, 0.2669]], "relaxed_in": "r²SCAN+rVV10", "starting_structure": "a calculated one from the Materials Project"}, "values": {"barrier_in_all_three_directions_by_its_own_sites_alone_eV": 2.71, "hops_calculated_in_DFT": [{"between": "two Al sites", "length_Å": 6.34, "direction": "along c", "saddle_above_the_lowest_form_eV": 2.71}], "neighbours_of_the_moving_ion": {"at_the_limiting_saddle": "3 Sb at 2.62 to 2.84 Å and 4 In at 3.17 to 3.52 Å", "nearest_other_atom_there": "Sb at 3.35 Å", "nearest_Sb_there_had_they_not_moved": "2.49 to 3.02 Å", "nearest_Sb_when_it_is_on_its_lattice_site": "4 at 2.68 Å"}, "size_correction_in_the_barrier_eV": -0.28, "by_the_learned_potential_alone": {"barrier_in_all_three_directions_by_its_own_sites_alone_eV": 2.7, "energies_along_the_limiting_hop_without_size_correction_eV": [0.0, 0.0, 0.0, 0.0, 0.0, 0.0, 0.02, 0.08, 0.21, 0.43, 0.8, 1.28, 1.78, 2.28, 2.66, 2.85, 2.95, 2.98, 2.94, 2.91, 2.91, 2.9, 2.91, 2.92, 2.96, 2.94, 2.87, 2.73, 2.42, 1.95, 1.42, 0.92, 0.5, 0.23, 0.07, 0.01, 0.0], "limiting_hop_bows_by_Å": 0.6}}, "ground_state": {"method": "r²SCAN+rVV10", "program": "dft", "energy_above_hull_meV_per_atom": 8, "magnetic_order": "none"}, "notes_on_the_results": {"notes": ["Only hops between Al's own sites were tried, and the limiting one is 6.34 Å long, while In has like sites 4.48 Å from them. A path by way of those is probably lower, so this needn't be Al's real barrier. In three zinc-blende alloys, an ion's barrier by such long hops was 1.7 to 2.3 times that by short ones, at a composition where it had most of the sites.", "The path also needs 1 other kind of hop, with a lower saddle, which this calculation left to the potential.", "In the potential, and before any correction for the cell's size, the limiting hop has a resting place on the way, 0.08 eV below the saddle.", "On the potential's vacancy and saddle, r²SCAN+rVV10 found forces of 0.08 eV/Å (rms). Relaxing them in r²SCAN+rVV10 moved atoms by up to 0.10 Å. That took 1 step for the vacancy and 1 step for the saddle.", "Of 5 candidate hops, the potential has a finished band for each. With no correction for the cell's size, it has the limiting hop's top at 2.98 eV. The lowest hops that this calculation left to the potential are one of 4.48 Å along a, with its top at 1.62 eV; one of 6.33 Å along ⟨110⟩, at 2.35 eV; one of 7.76 Å along ⟨101⟩, at 3.54 eV.", "The easiest path, which crosses the crystal in the ab plane, takes 1.80 eV, by a calculation that rests partly on structures which only the potential relaxed.", "In the supercell the potential has 1.62 eV for the saddle that limits its own easiest path, and on the same structures, with no atom moved, a second potential, PET-OMat, has 1.47 eV.", "The remaining notes are on the crystal's structure and ground state.", "The crystal lies 8 meV per atom above another structure of this formula, one from Alexandria in space group I-42d."]}, "run_times": {"this_property": ["The learned potential PET-MAD, relaxations and nudged elastic bands for a vacancy's hops, then single points of the smaller cell in PET-OMat (63 atoms, at least 5 paths, minima and saddles relaxed again with 255 atoms): 33 min on 16 vCPUs (Intel Xeon).", "The learned potential PET-MAD, finite-difference Hessian to precondition DFT's steps, 2 runs (63 atoms): 36 to 55 s each on 4 vCPUs.", "r²SCAN+rVV10 single point, 4 runs (63 atoms, 1 k-point, charged cell): 13 to 15 s each on 16 vCPUs (AMD EPYC), summing to 56 s.", "Together these used 9.3 vCPU-hours."]}}